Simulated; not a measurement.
{"formula": "NiCO3", "space_group": "R-3c", "property": "the elastic constants, and the bulk, shear and Young's moduli", "method": {"name": "small strains, starting from the crystal as relaxed in PBE+D3", "program": "our DFT code", "run_in": "PBE+D3", "as_run": ["Our DFT code strained the relaxed crystal, in PBE+D3."], "in_general": "The cell is strained slightly along each independent direction, its atoms are relaxed, and the elastic constants are read from the stresses, in the ground state's own method and magnetic order. The moduli are Hill's means for a dense polycrystal at 0 K. They say how a perfect crystal gives at first, and nothing of when it yields or breaks. Our DFT code, VASP or ABINIT gives the forces and stresses, and our own scripts fit the constants to them. Outside our DFT code they also relax the atoms, and they correct VASP's stress for its cutoff."}, "notes": ["Our DFT code strained the relaxed crystal, in PBE+D3."], "caution": "Some of these results are doubtful; see the notes after them.", "values": {"bulk_modulus_in_GPa": 115, "shear_modulus_in_GPa": 70, "Young's_modulus_in_GPa": 175}, "structure": {"cell": {"a": 4.616, "c": 14.689}, "sites": [["Ni", "6b", 0, 0, 0], ["C", "6a", 0, 0, 0.25], ["O", "18e", 0.2798, 0, 0.25]], "relaxed_in": "PBE+D3", "starting_structure": "a measured one from the Crystallography Open Database"}, "notes_on_the_results": {"notes": ["Elastic constants in GPa (atoms relaxed under strains of about 1%, x along a and y in the plane of a and b): C₁₁ = 252, C₁₂ = 66.2, C₁₃ = 66.5, C₃₃ = 156, C₄₄ = 62.4, C₁₄ = 20.5.", "A polycrystal, by Hill's mean: bulk modulus 115 GPa, shear modulus 70.4 GPa, Young's modulus 175 GPa, Poisson's ratio 0.25."], "on_the_method": {"caveats": ["D3's coefficients change steeply with this crystal's size, which may have given it a false cell, energy, modulus or magnetic order."]}}, "run_times": {"this_calculation": ["Our DFT code, PBE+D3 relaxation in a fixed cell for the elastic constants, 5 runs (10 atoms, 200 k-points, spin-polarised): from 6 s (3 steps) to 21 s (6 steps) on 16 vCPUs, summing to 75 s."]}}